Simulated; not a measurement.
{"formula": "Ca2HgO2Cl2", "space_group": "C2/m", "property": "refractive index and optical absorption", "method": {"name": "r²SCAN by independent particles, moved to HSE06's gap, without excitons, local fields, phonons or spin–orbit coupling", "program": "dft", "known_error": "In our tests on 54 crystals with direct gaps over 1.2 eV, it missed the refractive index measured below the gap by 3% on average, while Abbe numbers were about a quarter too high, and absorption near the edge was often only half the measured."}, "notes": ["If p, d or f levels of Hg form a band edge, spin–orbit coupling mixes them, which can brighten a weak or forbidden transition, though not one that parity forbids, and can shrink the spread between polarisations.", "The remaining notes are on the crystal's structure and ground state.", "The gap in r²SCAN is typically 20 to 30% too narrow, by our tests."], "structure": {"cell": {"a": 12.668, "b": 3.777, "c": 6.739, "beta": 115.73}, "sites": [["Ca", "4i", 0.2344, 0, 0.771], ["Hg", "2a", 0, 0, 0], ["O", "4i", 0.1657, 0, 0.0345], ["Cl", "4i", 0.3842, 0, 0.5602]], "relaxed_in": "r²SCAN", "starting_structure": "a calculated one, made by putting other elements into a structure from the Materials Project or the Crystallography Open Database and relaxing it with the learned potential PET-OMat"}, "values": {"refractive_index_at_long_wavelengths": 1.81, "electronic_permittivity": 3.29, "refractive_index_at_589_nm": 1.84, "refractive_index_at_589_nm_by_polarisation": {"along b": 1.8, "nearly perpendicular to the ab plane": 1.81, "at 8° from a": 1.92}, "birefringence_at_long_wavelengths": 0.107, "birefringence_at_589_nm": 0.118, "abbe_number": 37, "onset_of_direct_absorption_at_1_per_μm_eV": 5.32, "onset_above_band_gap_eV": 0.38, "onset_of_direct_absorption_at_10_per_μm_eV": 5.77, "direct_absorption_at_589_nm_per_μm": 0, "efficiency_of_an_ideal_solar_cell_0.5_μm_thick_by_direct_absorption_percent": 0.0}, "ground_state": {"method": "r²SCAN", "program": "dft", "energy_above_hull_meV_per_atom": 0, "magnetic_order": "none"}, "notes_on_the_results": {"notes": ["Every transition is moved up by 1.05 eV, which makes the least direct gap 5.10 eV, as in HSE06. The band gap in HSE06 is 4.94 eV, and without phonons nothing is absorbed between the two.", "The transition across r²SCAN's least direct gap, at Γ, is forbidden or nearly so: its Kane energy 2|p|²/m is under 0.01 eV. The first transition at that point whose mean Kane energy is 1 eV or more lies 0.18 eV higher.", "Some polarisation reaches 1 per μm at 5.27 eV, and at 5.46 eV all of them do, a spread of 0.19 eV. The first polarisation lies at 11° from a and the last nearly perpendicular to the ab plane, 84° apart.", "Up to 12 eV, the mean ε₂, smoothed by 0.1 eV, has peaks of 4.6 at 7.8 eV, 4.7 at 8.9 eV and 4.9 at 10.6 eV.", "The onsets share the error of HSE06's gap. In our tests on crystals other than halides to which it gave 4 to 6 eV, HSE06 missed 14 measured band gaps by 0.4 eV on average, nearly always too narrow, and 28 edges of absorption by as much, either way."]}, "run_times": {"this_property": ["HSE06 single point with band energies (7 atoms, 45 k-points, bands at 6 k-points): 12 s on 16 vCPUs (Intel Xeon).", "r²SCAN single point with independent-particle optics (7 atoms, 120 k-points, 60-point k-mesh for the optics, 72 bands, k·p interpolation between the k-points): 43 s on 4 vCPUs (Intel Xeon).", "r²SCAN single point with independent-particle optics (7 atoms, 120 k-points, 1 k-point for the optics, 26 empty bands): 16 s on 4 vCPUs (Intel Xeon).", "Together these used 7.1 vCPU-minutes."]}}